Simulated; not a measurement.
{"material": "amorphous InGaZnO₄", "defect": "electrons trapped by the film itself, singly and as a closed-shell pair", "method": "These results are calculated by density functional theory, in the hybrid HSE06 unless a key names another functional. The film is modelled by 6 periodic cells, with no surface, which were chosen from 8 for a low energy and a wide gap. First the learned potential PET-MAD-S 1.6 quenched them from the melt at about 60 K/ps, with springs to keep hot anions from pairing. r²SCAN then aged each by keeping whichever of over 100 local disturbances lowered it, and r²SCAN+rVV10 relaxed it to zero stress. Plain r²SCAN then relaxed its atoms once more. Each site is one cell, with the deepest trap that was found in it at each charge. A pair can lie elsewhere than a single carrier, or switch several bonds, so U needn't be one trap's. Our plane-wave PAW DFT code relaxed each charge at fixed volume and spin, first in r²SCAN (500 eV) from distorted starts and from the neighbouring charges' structures, and then in HSE06 (450 eV) from the best of those, at the k-point (¼, ¼, ¼), with Γ too for the band edges. Spin–orbit coupling and zero-point motion are left out. Charged cells have Kumagai and Oba's correction, and vertical levels that of Gake et al., both in our own code, with the film's dielectric constants from perturbation theory in r²SCAN, at Γ in one to three of its cells.", "known_error": "In our tests, mostly on vacancies, H and main-group guests in oxides and nitrides, a site's thermodynamic level in HSE06 moved by 0.05 eV in VASP at the same structures (root mean square), by 0.2 in a cell four times as large, and by 0.2 with 60% more starts, which moved a mean of six sites by 0.1. Most hardly moved, and a few by 1 eV or more. Those starts moved HSE06's vertical levels by 0.4 eV, and formation energies in both HSE06 and r²SCAN by 0.2, apart from two sites in Si₃N₄. Where we compared them, HSE06's gaps of such cells lay from about 1.5 eV under measured ones (SiO₂ and AlN) to about 1 over (Nb₂O₅), so whether a level near an edge is in a real film's gap isn't settled.", "check_against_measurements": "In HSE06, eleven vertical levels in amorphous oxides were 0.9 eV from measured absorption, photoemission and detrapping energies (root mean square), which misses our bar of 0.6, though an absorption also has the attraction that these leave out. The error in a change was 1.2 eV, against 2.1 for predicting none. HSE06's thermodynamic levels in two silicate glasses failed against redox potentials in melts: under 80% of pairs were in order, and changes were worse than predicting none. A melt compensates each charge and these cells don't, and the errors follow the defect's charge, by about 1 eV for each unit.", "definitions": "A level is the Fermi level at which two relaxed charges are equal in energy, whatever barrier lies between them. A vertical level keeps the atoms of its first charge, and has no attraction between electron and hole. Each method's edges are its own highest filled and lowest empty levels of the same cell with nothing added. They can be tail states, and they and the film's own traps can lie on the miscoordinated atoms that a fast quench leaves. U is the level at which a charge gains an electron less that at which it loses one. A carrier counts as spread if under about half of it lies in a sphere of 15 atoms' volume. So small a cell can't hold a shallow, hydrogen-like state. A state with no unpaired electron is spin-restricted. Each method has its own state of each charge, which is the lowest that it found, except that one with a spread carrier has to be 0.7 eV lower to count. Charges that weren't tried can be lower, as the film itself can trap further carriers. A bond is any contact within 0.45 Å of the covalent radii's sum that no third atom bridges at over 80°. An atom's spin or share is that in its Voronoi cell.", "charges_tried": ["0", "−1", "−2"], "site": "6 of 6", "the_host_cells_atoms_by_number_of_bonds_in_r2scan": {"Ga": {"4": 10, "5": 4, "6": 1}, "In": {"5": 8, "6": 7}, "O": {"3": 29, "4": 31}, "Zn": {"3": 1, "4": 10, "5": 4}}, "structure_before_relaxing_made_from_the_r2scan_host": {"lattice_angstrom": [[10.852, 0.009, 0.116], [0.005, 11.096, 0.023], [0.115, 0.02, 10.898]], "positions_angstrom": {"Ga1": [1.98, 8.16, 0.97], "Ga2": [5.51, 4.21, 3.62], "Ga3": [10.78, 1.68, 2.45], "Ga4": [3.16, 4.22, 8.77], "Ga5": [2.85, 0.72, 4.8], "Ga6": [7.01, 8.14, 6.9], "Ga7": [9.15, 3.21, 10.74], "Ga8": [-0.01, 5.17, 2.72], "Ga9": [3.76, 7.09, 9.47], "Ga10": [5.55, 5.18, 7.57], "Ga11": [4.86, 7.73, 2.02], "Ga12": [4.9, 6.99, 5.09], "Ga13": [1.64, 10.48, 9.37], "Ga14": [3.97, 1.52, 7.95], "Ga15": [0.06, 2.41, 5.04], "In16": [0.74, 5.44, 10.12], "In17": [9.33, 0.13, 10.84], "In18": [3.83, 9.48, 6.91], "In19": [6.89, 8.58, 10.39], "In20": [1.81, 6.89, 6.87], "In21": [9.7, 8.4, 8.48], "In22": [9.42, 7.43, 0.89], "In23": [0.25, 2.29, 8.01], "In24": [10.63, 9.72, 3.07], "In25": [7.03, 9.74, 2.78], "In26": [8.84, 0.07, 5.67], "In27": [7.78, 1.88, 2.81], "In28": [2.65, 11.22, 1.82], "In29": [6.36, 1.34, 10.68], "In30": [6.59, 5.05, 0.94], "O31": [7.24, 0.03, 4.24], "O32": [2.4, 2.44, 8.46], "O33": [6.36, 2.83, 1.26], "O34": [9.89, 6.07, 4.13], "O35": [5.69, 9.21, 1.35], "O36": [6.45, 10.56, 9.72], "O37": [4.61, 5.48, 9.2], "O38": [4.25, 0.77, 0.54], "O39": [7.52, 0.29, 1.38], "O40": [4.84, 8.38, 10.06], "O41": [3.23, 7.75, 5.34], "O42": [2.32, 6.85, 10.66], "O43": [8.4, 1.73, 9.76], "O44": [2.53, 4.11, 10.57], "O45": [-0.14, 0.96, 6.41], "O46": [4.26, 1.05, 6.19], "O47": [8.71, 8.5, 2.8], "O48": [10.74, 3.49, 9.83], "O49": [7.59, 7.55, 8.59], "O50": [2.96, 8.03, 8.11], "O51": [9.97, 6.67, 9.68], "O52": [7.92, 4.44, 10.33], "O53": [2.38, 10.36, 5.8], "O54": [7.41, 1.24, 6.77], "O55": [4.79, 6.08, 1.21], "O56": [9.07, 9.21, 10.45], "O57": [1.63, 5.49, 5.31], "O58": [1.62, 2.02, 1.53], "O59": [10.26, 9.62, 5.09], "O60": [10.41, 0.04, 1.59], "O61": [4.02, 0.57, 3.37], "O62": [1.85, 5.41, 2.53], "O63": [0.33, 8.14, 1.71], "O64": [2.05, 2.44, 4.96], "O65": [2.31, 9.88, 11.06], "O66": [9.35, 2.55, 1.52], "O67": [4.03, 3.65, 2.54], "O68": [5.84, 9.59, 6.77], "O69": [3.09, 8.12, 2.42], "O70": [3.36, 10.88, 8.65], "O71": [6.24, 2.58, 4.07], "O72": [5.53, 6.85, 6.8], "O73": [7.85, 7.39, 5.49], "O74": [10.42, 3.55, 6.54], "O75": [10.58, 7.14, 6.85], "O76": [5.79, 7.75, 3.66], "O77": [4.19, 3.95, 7.16], "O78": [1.3, 11.23, 3.43], "O79": [8.48, 9.68, 7.24], "O80": [10.24, 5.44, 1.14], "O81": [9.61, 1.44, 4.08], "O82": [7.25, 4.56, 7.67], "O83": [7.41, 6.98, 0.69], "O84": [0.5, 0.83, 9.68], "O85": [4.46, 5.23, 4.71], "O86": [0.61, 9.52, 8.22], "O87": [7.01, 5.08, 3.0], "O88": [1.76, 5.32, 8.25], "O89": [5.48, 2.07, 8.86], "O90": [0.21, 3.41, 3.37], "Zn91": [6.93, 10.81, 7.91], "Zn92": [4.45, 10.25, 10.31], "Zn93": [3.23, 5.01, 1.14], "Zn94": [7.74, 6.73, 3.68], "Zn95": [10.51, 5.32, 5.87], "Zn96": [1.59, 2.38, 10.54], "Zn97": [7.19, 2.69, 8.01], "Zn98": [9.67, 7.8, 5.23], "Zn99": [2.2, 3.36, 3.05], "Zn100": [2.99, 4.13, 5.66], "Zn101": [5.96, 1.13, 5.34], "Zn102": [0.63, 10.22, 6.4], "Zn103": [4.82, 1.91, 2.2], "Zn104": [8.26, 5.74, 8.96], "Zn105": [2.43, 6.71, 3.83]}}, "gap_in_hse06_ev": 2.77, "gap_in_r2scan_ev": 1.54, "levels": [{"charges": "0/−1", "above_valence_edge_in_hse06_ev": 3.33, "below_conduction_edge_in_hse06_ev": -0.56, "above_valence_edge_in_r2scan_ev": 2.28, "notes_on_hse06": ["Here it lies above the conduction edge, so charge −1 is at best metastable."]}, {"charges": "−1/−2", "above_valence_edge_in_hse06_ev": 3.14, "below_conduction_edge_in_hse06_ev": -0.37, "above_valence_edge_in_r2scan_ev": 2.17, "notes_on_hse06": ["Here it lies above the conduction edge, so charge −2 is at best metastable."]}, {"charges": "0/−2", "above_valence_edge_in_hse06_ev": 3.23, "below_conduction_edge_in_hse06_ev": -0.46, "above_valence_edge_in_r2scan_ev": 2.22, "notes_on_hse06": ["Here it lies above the conduction edge, so charge −2 is at best metastable."]}], "vertical_levels": [{"from_charge": "−1", "to_charge": "0", "above_valence_edge_in_hse06_ev": 2.34, "below_conduction_edge_in_hse06_ev": 0.43}, {"from_charge": "−1", "to_charge": "−2", "above_valence_edge_in_hse06_ev": 3.61, "below_conduction_edge_in_hse06_ev": -0.84, "notes_on_hse06": ["Here it lies within the conduction band."]}, {"from_charge": "−2", "to_charge": "−1", "above_valence_edge_in_hse06_ev": 2.22, "below_conduction_edge_in_hse06_ev": 0.55}], "u_by_charge_in_hse06_ev": {"−1": -0.19}, "gained_by_the_glass_itself_in_hse06_ev": 0.1, "gained_by_the_glass_itself_in_r2scan_ev": 0.06, "states_in_hse06": [{"charge": "0", "unpaired_electrons": 0, "lowest_of_the_charges_tried_at_fermi_levels": "throughout the gap", "unpaired_electrons_tried_in_either_method": [0], "starts": {"HSE06": 2, "r²SCAN": 8}, "largest_force_ev_per_angstrom": 0.013, "relaxed_positions_of_atoms_that_moved_over_0.15_angstrom": {"Ga1": [1.87, 8.33, 0.68], "Ga2": [5.6, 4.06, 3.49], "Ga3": [11.02, 1.65, 2.49], "Ga4": [3.54, 4.29, 9.2], "Ga5": [3.05, 0.87, 4.94], "Ga7": [9.4, 3.84, 11.3], "Ga8": [-0.06, 5.02, 2.86], "Ga9": [3.89, 7.1, 9.6], "Ga10": [5.72, 5.09, 6.97], "Ga11": [4.73, 8.04, 1.86], "Ga12": [4.8, 6.87, 5.04], "Ga13": [1.58, 10.5, 9.11], "Ga15": [0.11, 2.21, 5.18], "In17": [9.23, 0.24, 10.72], "In19": [6.9, 8.74, 10.44], "In23": [-0.47, 2.06, 8.2], "In24": [10.51, 9.68, 2.89], "In25": [7.04, 9.08, 3.43], "In27": [8.02, 1.55, 2.81], "In28": [2.7, 10.97, 1.95], "In29": [6.0, 1.48, 10.83], "In30": [6.11, 5.14, 0.6], "O31": [7.38, -0.14, 4.18], "O32": [2.65, 2.56, 8.67], "O33": [5.26, 3.21, 0.86], "O34": [9.7, 5.69, 4.32], "O35": [6.14, 9.17, 1.56], "O36": [6.28, 10.56, 9.71], "O37": [4.88, 5.55, 9.61], "O38": [4.08, 0.61, 0.53], "O39": [7.47, 0.83, 0.99], "O40": [4.72, 8.41, 10.53], "O41": [3.08, 7.48, 5.33], "O43": [8.6, 1.51, 9.15], "O44": [2.54, 4.21, 10.85], "O45": [-0.15, 0.68, 6.45], "O46": [4.43, 1.19, 6.2], "O47": [8.83, 8.37, 2.69], "O48": [10.74, 3.51, 9.99], "O49": [7.69, 7.66, 8.44], "O50": [3.18, 7.92, 8.11], "O52": [7.87, 4.24, 10.43], "O53": [2.62, 10.31, 5.62], "O55": [4.56, 6.28, 1.49], "O57": [1.6, 5.06, 5.71], "O58": [1.74, 1.82, 1.35], "O59": [11.2, 8.73, 4.65], "O60": [9.99, 0.19, 1.69], "O61": [3.85, 0.93, 3.32], "O62": [1.61, 5.87, 2.87], "O63": [0.26, 8.21, 1.42], "O64": [1.98, 2.29, 5.46], "O65": [2.18, 9.97, 10.78], "O66": [9.5, 2.73, 1.82], "O67": [3.79, 3.96, 3.05], "O69": [2.95, 8.73, 2.19], "O70": [3.34, 10.9, 8.45], "O71": [6.5, 2.51, 3.85], "O73": [7.7, 7.58, 5.08], "O74": [10.31, 3.32, 6.68], "O75": [10.59, 6.92, 6.92], "O76": [5.28, 8.0, 3.72], "O77": [4.29, 4.03, 7.42], "O78": [1.09, 11.2, 3.3], "O79": [8.84, 9.33, 6.68], "O80": [10.17, 5.34, 1.24], "O81": [9.66, 1.39, 4.23], "O83": [7.39, 6.83, 0.17], "O85": [5.46, 5.12, 5.04], "O86": [0.73, 9.36, 7.96], "O87": [6.91, 5.03, 2.62], "O88": [2.06, 5.27, 8.38], "O89": [5.63, 1.91, 8.81], "O90": [0.51, 3.32, 3.51], "Zn91": [6.62, 11.16, 7.98], "Zn92": [4.29, 10.28, 10.16], "Zn93": [2.97, 5.25, 1.53], "Zn94": [7.82, 6.02, 3.9], "Zn95": [10.44, 5.12, 6.1], "Zn97": [7.35, 2.77, 8.17], "Zn99": [2.26, 4.16, 4.15], "Zn100": [2.36, 3.7, 6.88], "Zn101": [6.06, 1.23, 5.19], "Zn102": [0.78, 10.03, 6.05], "Zn103": [3.74, 2.39, 1.83], "Zn104": [8.05, 5.82, 9.19], "Zn105": [1.92, 7.66, 3.75]}}, {"charge": "−1", "unpaired_electrons": 1, "carriers": "bound", "correction_included_in_hse06_ev": 0.04, "atoms_with_most_spin": [{"atom": "In24", "spin": 0.18, "bonds": "O at 2.06, O at 2.10, O at 2.14, O at 2.21, O at 2.41 Å"}, {"atom": "In26", "spin": 0.14, "bonds": "O at 2.12, O at 2.13, O at 2.16, O at 2.16, O at 2.18 Å"}], "other_minima": [{"uncorrected_energy_over_this_in_hse06_ev": 0.31, "unpaired_electrons": 1}], "unpaired_electrons_tried_in_either_method": [1], "starts": {"HSE06": 9, "r²SCAN": 23}, "largest_force_ev_per_angstrom": 0.033, "relaxed_positions_of_atoms_that_moved_over_0.15_angstrom": {"Ga1": [1.8, 8.34, 0.75], "Ga2": [5.61, 4.11, 3.49], "Ga3": [10.98, 1.63, 2.5], "Ga4": [3.56, 4.27, 9.19], "Ga5": [3.05, 0.9, 4.95], "Ga7": [9.41, 3.84, 11.27], "Ga8": [-0.02, 5.05, 2.86], "Ga9": [3.86, 7.1, 9.65], "Ga10": [5.71, 5.07, 6.94], "Ga11": [4.73, 8.06, 1.87], "Ga13": [1.56, 10.48, 9.12], "Ga15": [0.1, 2.25, 5.17], "In17": [9.24, 0.25, 10.76], "In19": [6.89, 8.75, 10.47], "In23": [-0.51, 2.03, 8.18], "In24": [10.41, 9.69, 3.05], "In25": [7.04, 9.14, 3.44], "In27": [7.96, 1.63, 2.81], "In28": [2.65, 10.98, 1.95], "In29": [6.02, 1.47, 10.82], "In30": [6.11, 5.14, 0.62], "O32": [2.64, 2.56, 8.66], "O33": [5.34, 3.19, 0.95], "O34": [9.73, 5.72, 4.32], "O35": [6.13, 9.2, 1.58], "O36": [6.28, 10.57, 9.65], "O37": [4.86, 5.55, 9.66], "O38": [4.08, 0.61, 0.53], "O39": [7.45, 0.8, 1.01], "O40": [4.72, 8.42, 10.55], "O41": [3.1, 7.53, 5.38], "O43": [8.57, 1.49, 9.18], "O44": [2.56, 4.2, 10.85], "O45": [-0.14, 0.71, 6.41], "O46": [4.42, 1.25, 6.21], "O47": [8.68, 8.04, 2.71], "O49": [7.68, 7.59, 8.46], "O50": [3.16, 7.92, 8.15], "O51": [10.1, 6.69, 9.77], "O52": [7.88, 4.25, 10.43], "O53": [2.62, 10.35, 5.64], "O55": [4.56, 6.29, 1.51], "O57": [1.59, 5.09, 5.72], "O58": [1.71, 1.81, 1.35], "O59": [11.27, 8.66, 4.72], "O60": [10.0, 0.13, 1.71], "O61": [3.84, 0.93, 3.32], "O62": [1.64, 5.9, 2.87], "O63": [0.19, 8.27, 1.51], "O64": [1.98, 2.34, 5.44], "O65": [2.15, 9.95, 10.8], "O66": [9.48, 2.68, 1.75], "O67": [3.79, 3.97, 3.04], "O69": [2.94, 8.74, 2.21], "O70": [3.33, 10.89, 8.47], "O71": [6.48, 2.57, 3.9], "O73": [7.79, 7.71, 5.16], "O74": [10.32, 3.33, 6.69], "O75": [10.55, 6.93, 6.94], "O76": [5.32, 7.98, 3.73], "O77": [4.26, 4.07, 7.41], "O78": [1.08, 11.23, 3.35], "O79": [8.56, 9.63, 7.11], "O80": [10.2, 5.32, 1.24], "O83": [7.36, 6.82, 0.16], "O85": [5.35, 5.12, 5.04], "O86": [0.7, 9.36, 7.95], "O87": [6.92, 5.08, 2.63], "O88": [2.07, 5.28, 8.4], "O90": [0.52, 3.36, 3.49], "Zn92": [4.29, 10.28, 10.16], "Zn93": [2.98, 5.24, 1.53], "Zn94": [7.93, 6.3, 3.63], "Zn95": [10.42, 5.12, 6.12], "Zn98": [9.74, 7.62, 5.23], "Zn99": [2.28, 4.16, 4.16], "Zn100": [2.35, 3.71, 6.89], "Zn101": [6.07, 1.26, 5.25], "Zn102": [0.77, 10.06, 6.04], "Zn103": [3.77, 2.37, 1.86], "Zn104": [7.96, 5.78, 9.16], "Zn105": [1.97, 7.67, 3.77]}}, {"charge": "−2", "unpaired_electrons": 0, "carriers": "bound", "correction_included_in_hse06_ev": 0.4, "shortest_new_or_shortened_unbridged_contacts_between_the_films_cations": ["In24–In26 at 3.00 Å"], "trapped_pairs": [{"what": "a pair of electrons", "mainly_on": [{"atom": "In24", "share": 0.2, "bonds": "O at 2.12, O at 2.18, O at 2.23, O at 2.24, In at 3.00 Å"}, {"atom": "In26", "share": 0.14, "bonds": "O at 2.17, O at 2.19, O at 2.20, O at 2.22, O at 2.24, In at 3.00 Å"}]}], "unpaired_electrons_tried_in_either_method": [0], "starts": {"HSE06": 2, "r²SCAN": 73}, "largest_force_ev_per_angstrom": 0.023, "relaxed_positions_of_atoms_that_moved_over_0.15_angstrom": {"Ga1": [1.74, 8.36, 0.81], "Ga2": [5.59, 4.1, 3.51], "Ga3": [11.0, 1.67, 2.49], "Ga4": [3.57, 4.29, 9.18], "Ga5": [3.02, 0.9, 4.91], "Ga7": [9.43, 3.84, 11.26], "Ga8": [-0.01, 5.07, 2.86], "Ga9": [3.83, 7.11, 9.67], "Ga10": [5.72, 5.07, 6.93], "Ga11": [4.74, 8.08, 1.87], "Ga13": [1.58, 10.48, 9.13], "Ga15": [0.09, 2.23, 5.17], "In19": [6.9, 8.73, 10.46], "In23": [-0.53, 1.99, 8.15], "In24": [10.38, 9.81, 3.23], "In25": [7.11, 9.14, 3.42], "In26": [8.88, -0.07, 5.5], "In27": [7.92, 1.68, 2.83], "In28": [2.65, 11.0, 1.94], "In29": [6.05, 1.44, 10.8], "In30": [6.11, 5.13, 0.63], "O31": [7.19, -0.03, 4.1], "O32": [2.67, 2.57, 8.66], "O33": [5.34, 3.17, 0.91], "O34": [9.74, 5.7, 4.33], "O35": [6.15, 9.21, 1.56], "O36": [6.3, 10.56, 9.65], "O37": [4.85, 5.57, 9.67], "O38": [4.1, 0.6, 0.52], "O39": [7.49, 0.8, 1.03], "O40": [4.73, 8.42, 10.56], "O41": [3.16, 7.54, 5.4], "O43": [8.57, 1.45, 9.19], "O44": [2.56, 4.21, 10.84], "O45": [-0.15, 0.7, 6.39], "O46": [4.4, 1.27, 6.19], "O47": [8.57, 7.85, 2.68], "O50": [3.16, 7.93, 8.16], "O51": [10.16, 6.74, 9.82], "O52": [7.88, 4.24, 10.43], "O53": [2.63, 10.37, 5.67], "O54": [7.5, 1.2, 6.64], "O55": [4.58, 6.3, 1.53], "O57": [1.61, 5.1, 5.71], "O58": [1.75, 1.83, 1.33], "O59": [11.39, 8.58, 4.79], "O60": [10.19, 0.14, 1.65], "O61": [3.86, 0.94, 3.3], "O62": [1.66, 5.92, 2.87], "O63": [0.15, 8.33, 1.63], "O64": [1.97, 2.36, 5.43], "O65": [2.15, 9.94, 10.81], "O66": [9.47, 2.68, 1.73], "O67": [3.79, 3.97, 3.03], "O69": [2.96, 8.76, 2.22], "O70": [3.34, 10.88, 8.48], "O71": [6.46, 2.58, 3.96], "O73": [7.81, 7.68, 5.18], "O74": [10.34, 3.33, 6.69], "O75": [10.54, 6.92, 6.96], "O76": [5.35, 8.01, 3.73], "O77": [4.26, 4.09, 7.4], "O78": [1.14, 11.32, 3.42], "O80": [10.22, 5.32, 1.23], "O83": [7.37, 6.8, 0.13], "O85": [5.37, 5.14, 5.04], "O86": [0.71, 9.36, 7.97], "O87": [6.92, 5.01, 2.62], "O88": [2.07, 5.31, 8.4], "O90": [0.54, 3.37, 3.47], "Zn91": [7.1, 10.88, 7.94], "Zn92": [4.31, 10.27, 10.16], "Zn93": [2.99, 5.26, 1.52], "Zn94": [7.92, 6.24, 3.64], "Zn95": [10.43, 5.12, 6.12], "Zn98": [9.76, 7.63, 5.2], "Zn99": [2.28, 4.15, 4.16], "Zn100": [2.35, 3.72, 6.89], "Zn101": [6.07, 1.2, 5.26], "Zn102": [0.78, 10.05, 6.05], "Zn103": [3.78, 2.38, 1.83], "Zn104": [7.9, 5.76, 9.16], "Zn105": [2.01, 7.67, 3.78]}}]}